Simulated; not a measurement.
{"formula": "TaPt3", "space_group": "P2_1/m", "property": "relaxed structure and ground state", "method": {"name": "SCAN", "program": "VASP 6.6.1", "in_general": "The crystal is relaxed with density functional theory in VASP, a plane-wave PAW code, using SCAN, a meta-GGA functional, with spin. DFT starts from a learned potential's guess (PET-MAD or PET-OMat) where that lies near the starting structure, and from the starting structure too where the guess goes far. A few collinear magnetic orders are tried wherever a moment survives, and the relaxation keeps the starting symmetry unless such an order lowers it. All this is at 0 K, for perfectly ordered crystals, without zero-point energy, spin–orbit coupling, a Hubbard U or long-range dispersion forces. VASP gives the energies, forces and stresses, and our own optimiser moves the atoms and the cell, with the stress corrected for the finite cutoff."}, "values": {"volume_Å3_per_atom": 15.24, "density_g_per_cm3": 20.87, "formation_energy_eV_per_atom": -0.836, "band_gap_eV": 0.0, "magnetic_order": "none"}, "structure": {"cell": {"a": 4.859, "b": 5.514, "c": 9.261, "beta": 100.74}, "sites": [["Ta", "2e", 0.1212, 0.25, 0.3776], ["Ta", "2e", 0.2873, 0.25, 0.8724], ["Pt", "2e", 0.7076, 0.25, 0.1287], ["Pt", "2e", 0.8955, 0.25, 0.624], ["Pt", "4f", 0.2083, 0.0014, 0.1223], ["Pt", "4f", 0.3816, -0.0016, 0.626]], "relaxed_in": "SCAN", "starting_structure": "a measured one from the Crystallography Open Database", "before_relaxation": {"space_group": "P2_1/m", "cell": {"a": 4.869, "b": 5.537, "c": 9.267, "beta": 100.59}, "sites": [["Ta", "2e", 0.125, 0.25, 0.375], ["Ta", "2e", 0.2917, 0.25, 0.875], ["Pt", "2e", 0.7083, 0.25, 0.125], ["Pt", "2e", 0.875, 0.25, 0.625], ["Pt", "4f", 0.2083, 0, 0.125], ["Pt", "4f", 0.375, 0, 0.625]]}}, "measured": ["Measured at an unlisted temperature: a = 4.869 Å, b = 5.537 Å, c = 9.267 Å and β = 100.59° (Transactions of the Metallurgical Society of AIME 233, 855, 1965; COD 1523695). The relaxed volume is 0.7% smaller. In the measured cell, the relaxed fractional coordinates put every atom within 0.11 Å of its measured place."], "notes_on_the_results": {"notes": ["Relaxed TaPt₃: space group P2_1/m, 16 atoms in the primitive cell, 15.24 Å³ per atom, 20.87 g/cm³", "Neighbours: Ta1 has 12 Pt at 2.71 to 2.83 Å [anticuboctahedron]. Ta2 has 12 Pt at 2.70 to 2.83 Å [cuboctahedron]. Pt1 has 8 Pt (2 at 2.76, 2 at 2.78 and 4 at 2.80 Å) and 4 Ta (3 at 2.76 and 1 at 2.83 Å) [cuboctahedron]. Pt2 has 4 Ta (1 at 2.70, 1 at 2.71 and 2 at 2.76 Å) and 8 Pt at 2.74 to 2.86 Å [anticuboctahedron]. Pt3 has 8 Pt at 2.74 to 2.85 Å and 4 Ta at 2.78 to 2.83 Å [cuboctahedron]. Pt4 has 8 Pt at 2.74 to 2.86 Å and 4 Ta (3 at 2.78 and 1 at 2.80 Å) [anticuboctahedron]. The shortest Ta–Ta distance is 3.89 Å.", "Formation energy: −0.836 eV per atom, from bcc Ta (space group Im-3m) and fcc Pt (space group Fm-3m, ferromagnetic in SCAN, unlike the real metal).", "Magnetism: no moments. No lower state came from starting with parallel spins.", "Band gap (SCAN): none, so it is a metal. The density of states at the Fermi level, averaged over about 0.1 eV, is 0.32 per eV per atom."]}, "run_times": {"this_calculation": ["The learned potential PET-MAD, first guess at the structure, which DFT may not use (16 atoms): 11 s on 4 vCPUs (AMD EPYC).", "VASP, SCAN single point (16 atoms, 24 k-points, spin-polarised, light settings): 11 min on 4 vCPUs (AMD EPYC).", "VASP, SCAN single point, 3 runs (16 atoms): from 8.5 min (108 k-points, spin-polarised, light settings) to 34 min (192 k-points) on 16 vCPUs, summing to 54 min.", "The learned potential PET-OMat, finite-difference Hessian to precondition DFT's relaxation (16 atoms): 9 s on 4 vCPUs (Intel Xeon).", "VASP, SCAN relaxation (16 atoms, 90 k-points, 4 steps): 15 min on 16 vCPUs (AMD EPYC).", "VASP, SCAN single point with band energies (16 atoms, 192 k-points, bands at 168 k-points): 24 min on 16 vCPUs (AMD EPYC).", "Together these used 25 vCPU-hours."]}}